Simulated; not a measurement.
{"formula": "AgFe3(SO4)2(OH)6", "space_group": "R-3m", "property": "electric field gradients and quadrupole couplings", "method": {"name": "r²SCAN+U (U = 2.5 eV on Fe)", "program": "dft", "known_error": "In our tests on 74 crystals, none a known magnet or with a U, 83 quadrupole couplings lay typically 10% from the measured ones, but small ones can be far off, and in four salts with nearly degenerate d orbitals Fe's Mössbauer splittings were mostly 1.6 to 3 times too large."}, "notes": ["The gradients are for atoms at rest. Vzz is the tensor's principal value of largest size. A coupling is the size of eQVzz/h, for the isotope's tabulated quadrupole moment Q (Stone, IAEA, INDC(NDS)-0833, 2021). A site's number counts its element's sites in the structure's order.", "Our tests had no ²H. Where water or a CH₃, NH₃ or NH₄ group turns, a measured coupling is an average, and can be far smaller.", "The remaining notes are on the crystal's structure and ground state.", "In our tests on oxides, the gap in r²SCAN with a U missed measured ones by 0.5 eV on average, and was about as often too wide as too narrow.", "r²SCAN+U can choose the wrong magnetic order, or give one to a crystal that really has none."], "caution": "The crystal's structure or ground state is in some doubt; see the notes after the results.", "values": {"sites": {"Ag": {"Vzz_1e21_V_per_m2": -4.56, "asymmetry": 0.03}, "Fe": {"Vzz_1e21_V_per_m2": 5.23, "asymmetry": 0.24}, "H": {"Vzz_1e21_V_per_m2": 3.76, "asymmetry": 0.06, "isotope": "2H", "quadrupole_coupling_size_MHz": 0.26, "highest_NQR_line_MHz": 0.199}, "S": {"Vzz_1e21_V_per_m2": -1.73, "asymmetry": 0.01, "isotope": "33S", "quadrupole_coupling_size_MHz": 2.91, "highest_NQR_line_MHz": 1.45}, "O1": {"Vzz_1e21_V_per_m2": 13.0, "asymmetry": 0.0, "Vzz_axis": "along c (towards a neighbouring S)", "isotope": "17O", "quadrupole_coupling_size_MHz": 8.07, "highest_NQR_line_MHz": 2.42}, "O2": {"Vzz_1e21_V_per_m2": 13.8, "asymmetry": 0.28, "Vzz_axis": "towards a neighbouring S", "isotope": "17O", "quadrupole_coupling_size_MHz": 8.53, "highest_NQR_line_MHz": 2.52}, "O3": {"Vzz_1e21_V_per_m2": 9.54, "asymmetry": 0.72, "Vzz_axis": "towards a neighbouring H", "isotope": "17O", "quadrupole_coupling_size_MHz": 5.91, "highest_NQR_line_MHz": 1.64}}}, "structure": {"cell": {"a": 7.374, "c": 16.433}, "sites": [["Ag", "3a", 0, 0, 0], ["Fe", "9d", 0.5, 0, 0.5], ["H", "18h", 0.1377, 0.8623, 0.5571], ["S", "6c", 0, 0, 0.3132], ["O", "6c", 0, 0, 0.4025], ["O", "18h", 0.1097, 0.8903, 0.7166], ["O", "18h", 0.1252, 0.8748, 0.1325]], "relaxed_in": "r²SCAN+U (U = 2.5 eV on Fe)", "starting_structure": "a measured one from the Crystallography Open Database"}, "ground_state": {"method": "r²SCAN+U", "program": "dft", "energy_above_hull_meV_per_atom": 0, "magnetic_order": "antiferromagnetic"}, "notes_on_the_results": {"notes": ["By Löwdin's projections, O1's p orbital along the axis of Vzz holds 1.44 electrons, and the two across it 1.77 each on average; O2's p orbital along the axis of Vzz holds 1.46 electrons, and the two across it 1.80 each on average; O3's p orbital along the axis of Vzz holds 1.56 electrons, and the two across it 1.82 each on average. These counts move charge from anions to cations, so they compare only between sites with like neighbours, and to about 0.03 electron. In our tests such counts followed large changes of a gradient, but not always those of about 10%.", "The gradients are those of the magnetic state, whose order, uneven filling of the orbitals or slight distortion can give a site a gradient or an asymmetry that the structure's symmetry forbids. Where it makes a site's atoms differ, the largest is given. Vzz runs from +9.16 to +9.54 at O3 and from +5.07 to +5.23 at Fe. An NQR line leaves out the hyperfine field of that order, which would split it.", "The remaining notes are on the crystal's structure and ground state.", "A non-collinear magnetic order, of which none was calculated, is likely to be lower.", "In its magnetic order, a distortion shifts atoms by up to 0.06 Å, which is averaged out in the structure that is given."]}, "run_times": {"this_property": ["r²SCAN+U single point with electric field gradients (52 atoms, 108 k-points, spin-polarised): 2.5 min on 16 vCPUs (AMD EPYC).", "r²SCAN+U single point (52 atoms, 108 k-points, spin-polarised): 3.9 min on 16 vCPUs (AMD EPYC).", "Together these used 1.7 vCPU-hours."]}}